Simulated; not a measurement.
{"formula": "Pb4Ga4GeS12", "space_group": "P-42_1c", "property": "band gap", "method": {"name": "HSE06, without phonons or spin–orbit coupling, but for the values that name the coupling", "program": "dft", "known_error": "In our tests on 56 compounds of Tl, Pb or Bi, HSE06 without spin–orbit coupling missed the measured gap by 0.5 eV on average, and was usually too wide."}, "notes": ["The change that spin–orbit coupling makes to the gap is from HSE06 made self-consistent with it.", "HSE06's band edges weren't searched for again with the coupling, so its gap with that may really be narrower.", "In our tests on 16 gaps under 4 eV, HSE06 with the coupling was 0.2 eV narrower than measured on average, and it can be 1 eV narrower in an ionic crystal."], "caution": "The crystal's structure or ground state is in some doubt; see the notes after the results.", "values": {"band_gap_eV": 3.13, "gap_type": "indirect", "valence_top_at": "M", "conduction_bottom_at": "A", "least_direct_gap_eV": 3.25, "least_direct_gap_at": "A", "band_gap_with_spin_orbit_eV": 2.83, "least_direct_gap_with_spin_orbit_eV": 2.96}, "measured": ["Measured: band gap 2.35 eV (tetragonal, approximate).", "Measured: band gap 2.28 eV (optical absorption edge).", "Measured: band gap 2.35 eV (optical spectrum)."], "structure": {"cell": {"a": 12.782, "c": 6.21}, "sites": [["Pb", "8e", 0.0079, 0.3166, 0.4057], ["Ga", "8e", 0.148, 0.764, 0.957], ["Ge", "2a", 0, 0, 0], ["S", "8e", 0.019, 0.6406, 0.9652], ["S", "8e", 0.0923, 0.0966, 0.2294], ["S", "8e", 0.1898, 0.7943, 0.3092]], "relaxed_in": "r²SCAN", "starting_structure": "a measured one from the Crystallography Open Database"}, "ground_state": {"method": "r²SCAN", "program": "dft", "energy_above_hull_meV_per_atom": 6, "band_gap_eV": 2.68, "band_gap_with_spin_orbit_eV": 2.4, "magnetic_order": "none"}, "notes_on_the_results": {"notes": ["The remaining notes are on the crystal's structure and ground state.", "The ground state's band edges weren't searched for again with spin–orbit coupling, so its gap with that may be too wide."]}, "run_times": {"this_property": ["HSE06 single point with band energies (42 atoms, 6 k-points, bands at 4 k-points): 48 s on 32 vCPUs (AMD EPYC).", "HSE06 single point with band energies (42 atoms, 4 k-points, bands at 2 k-points): 33 s on 32 vCPUs (AMD EPYC).", "HSE06+SOC single point with band energies (42 atoms, 4 k-points, bands at 2 k-points): 4.7 min on 32 vCPUs (AMD EPYC).", "Together these used 3.2 vCPU-hours."]}}